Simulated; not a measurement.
{"formula": "CuSn2S4", "space_group": "Fd-3m", "property": "band gap", "method": {"name": "HSE06, without phonons or spin–orbit coupling, but for the values that name the coupling", "program": "dft", "known_error": "In our tests HSE06 closed several narrow gaps, of up to 0.3 eV, and an optical one of 0.75 eV. A zero can also be false where the real crystal has a lower symmetry."}, "notes": ["The calculation keeps the crystal's symmetry, so it could miss a gap that needs orbitals or charges to order, or atoms to pair."], "values": {"band_gap_eV": 0.0, "band_gap_with_spin_orbit_eV": 0.0}, "structure": {"origin_choice": 2, "cell": {"a": 10.589}, "sites": [["Cu", "8a", 0.125, 0.125, 0.125], ["Sn", "16d", 0.5, 0.5, 0.5], ["S", "32e", 0.2503, 0.2503, 0.2503]], "relaxed_in": "r²SCAN", "starting_structure": "a calculated one from the Alexandria database"}, "ground_state": {"method": "r²SCAN", "program": "dft", "energy_above_hull_meV_per_atom": 46, "band_gap_eV": 0.0, "band_gap_with_spin_orbit_eV": 0.0, "magnetic_order": "none"}, "notes_on_the_results": {"notes": ["When HSE06 is made self-consistent with spin–orbit coupling, there is still no gap."]}, "run_times": {"this_property": ["HSE06 single point with band energies (14 atoms, 4×4×4 k-mesh, bands at 2 k-points): 33 s on 16 vCPUs (AMD EPYC).", "HSE06 single point (14 atoms, 4×4×4 k-mesh): 19 s on 16 vCPUs (AMD EPYC).", "r²SCAN+SOC single point with band energies (14 atoms, 5×5×5 k-mesh, with a search for the band edges over many further k-points): 13 s on 16 vCPUs (AMD EPYC).", "HSE06+SOC single point with band energies (14 atoms, 4×4×4 k-mesh, bands at 1 k-point): 90 s on 32 vCPUs (AMD EPYC).", "Together these used 65 vCPU-minutes."]}}